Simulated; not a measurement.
{"formula": "AlSe2", "space_group": "C2/m", "property": "effective masses", "method": {"name": "r²SCAN+rVV10 without spin–orbit coupling or phonons, as the bare bands' conductivity masses, averaged over each edge's carriers at 300 K", "program": "The DFT code and BoltzTraP2 26.3.1", "known_error": "In our tests against HSE06 with spin–orbit coupling, r²SCAN's mean masses were 8% off for the electrons of 12 semiconductors and 13% off for the holes of nine, which were mostly too light."}, "notes": ["The layers lie in the ab plane.", "A carrier's mass is the harmonic mean over directions.", "The distance to the next band is the least at one k-point, among the states within 0.1 eV of the edge.", "Coordinates of k are in the reciprocal axes of the conventional cell.", "The remaining notes are on the crystal's structure and ground state.", "The gap in r²SCAN+rVV10 is typically 20 to 30% too narrow, by our tests."], "values": {"electron_mass_mₑ": 0.33, "electron_masses_by_direction_mₑ": {"at 33° from [101]": 0.19, "along b": 0.47, "at 14° from [10−1]": 0.53}, "electron_mass_within_layers_mₑ": 0.4, "electron_density_of_states_mass_mₑ": 0.53, "effective_density_of_conduction_states_at_300_K_per_cm3": 9.8e+18, "conduction_bottom_at": "near k = (0.33, 0, 0.19)", "distance_to_the_next_conduction_band_eV": 1.09, "hole_mass_mₑ": 0.54, "hole_masses_by_direction_mₑ": {"along b": 0.21, "along a": 1.9, "normal to the ab plane": 3.5}, "hole_mass_within_layers_mₑ": 0.38, "hole_density_of_states_mass_mₑ": 1.1, "effective_density_of_valence_states_at_300_K_per_cm3": 2.9e+19, "valence_top_at": "Γ", "distance_to_the_next_valence_band_eV": 0.3}, "structure": {"cell": {"a": 14.342, "b": 3.58, "c": 5.741, "beta": 100.56}, "sites": [["Al", "4i", 0.1574, 0, 0.5071], ["Se", "4i", 0.3094, 0, 0.7738], ["Se", "4i", 0.4395, 0, 0.321]], "relaxed_in": "r²SCAN+rVV10", "starting_structure": "a calculated one from the Alexandria database"}, "ground_state": {"method": "r²SCAN+rVV10", "program": "dft", "energy_above_hull_meV_per_atom": 105, "magnetic_order": "none"}, "run_times": {"this_property": ["r²SCAN+rVV10 single point with band energies, 2 runs (6 atoms, 80 k-points): 4 s (bands at 1 k-point) and 10 s (bands at 112 k-points) on 4 vCPUs (AMD EPYC).", "r²SCAN+rVV10 single point with band energies, 4 runs (6 atoms, 80 k-points): from 5 s (bands at 287 k-points) to 9 s (bands at 320 k-points) on 16 vCPUs (AMD EPYC), summing to 25 s.", "BoltzTraP2, band interpolation and Boltzmann transport (6 atoms, 3 bands, 619 irreducible k-points): 8 s on 4 vCPUs (AMD EPYC).", "Together these used 8.1 vCPU-minutes."]}}